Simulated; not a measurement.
{"material": "TiAl on AlN(0001)", "family": "contacts to nitride semiconductors", "design": {"semiconductor": "AlN", "face": "(0001)", "contact": "TiAl"}, "name": "TiAl on AlN(0001)", "semiconductor": "AlN", "semiconductor_face": "(0001)", "contact": "TiAl", "contact_structure": "L1₀", "contact_space_group": "P4/mmm", "spin": "none, so any magnetic order is left out", "terminating_element": null, "segregated_element": null, "method": "Periodic cells of alternating semiconductor and contact, each with two interfaces and its own orientation of the contact, which takes the strain. The learned potential PET-MAD chose each cell's endings and arrangement. Our DFT code then relaxed all but the semiconductor's middle in r²SCAN (PAW, 480 eV). A barrier joins r²SCAN's Fermi level to the bulk's HSE06 band edges through the electrostatic potential in that middle, with spin–orbit coupling in the valence edge. It is the named face's, and the interface energy is the mean of that face's and the opposite one's. The interface energy is against the bulk semiconductor and the strained contact, whose strain energy is the learned potential's, at the chemical potentials given, which are in the middle of any range that is left free, and against the pure element for any added atoms. That with no reservoir has each cell at the potentials that favour it least, of those that the two crystals allow. A relaxation has settled once its forces are under 0.12 eV/Å and the next step promises under 0.03 eV, or once they are under 0.35 eV/Å and two steps have gained under 0.03 eV.", "check_against_measurements": {"summary": "This method failed its comparison with measurements on such contacts. Against published electron barriers of 13 contacts on GaN and AlN, it was 1.16 eV off (root mean square), though studies of n-type and p-type layers differ by more than that among themselves. Within one study, the difference between two contacts was 1.00 eV off, which is worse than the 0.42 eV of predicting none. AlGaN₂, BN, most compounds and interface energies are unchecked. That comparison came before the search was made to favour stoichiometric faces, and a rerun of most of its cases was still worse than predicting none. The calculated gaps of GaN and AlN are 3.15 and 5.61 eV, against a measured 3.43 (Liu et al., MRS Proceedings) and 6.02 (Physical Review B 82, 075208, 2010). So these values are this method's, and aren't known to be a real contact's.", "properties": {}}, "notes": ["on this polar face the barrier is rough, as the potential's slope in the semiconductor's middle is followed in a straight line to the face", "every interface is clean and at 0 K; the search lets the outer 3 to 4 Å of each crystal mix, which for a reactive metal can take up most or all of the contact, as that may be only 11 Å thick", "the search is short and can miss the lowest arrangement, and the barriers have no image lowering or band bending", "the k-mesh is shifted to leave out the zone's centre, so states at a band's very edge aren't sampled; a negative barrier means that the Fermi level lies in the band, and its size is rough", "VASP supplied the band edges' small steps from the k-mesh to the true extrema, and the spin–orbit shift", "in choosing the cells, any more or less N than a stoichiometric face has was priced at whichever end of the semiconductor's range of chemical potentials favours it least", "the search could add or remove outer atoms, so the element that meets the contact needn't be the one that usually ends this face"], "electron_barrier_eV": 3.07, "hole_barrier_eV": 2.54, "hse06_band_gap_eV": 5.61, "interface_energy_J_per_m2": 1.96, "interface_energy_with_no_reservoir_J_per_m2": 2.12, "values_are": "means over the cells", "cells_without_a_result": 0, "barrier_standard_error_eV": 0.26, "barrier_standard_error_is": "from these cells' scatter", "chemical_potentials_against_the_elements_eV": {"Al": -0.45, "N": -2.81, "Ti": -0.45}, "cells": [{"contact_face": "(001)", "contact_strains_percent": [-0.5, -4.3], "area_angstrom2": 75.2, "formula": "Al120N81Ti30", "electron_barrier_eV": 2.99, "hole_barrier_eV": 2.62, "interface_energy_J_per_m2": 1.83, "rough_electron_barrier_at_the_opposite_face_eV": 1.93, "k_mesh": [6, 2, 1], "largest_force_eV_per_angstrom": 0.067, "relaxation_settled": true, "thickest_mixed_layer_angstrom": 0.0, "contact_atoms": 69, "contact_atoms_over_3.6_angstrom_from_the_semiconductors": 50, "structure_from_the_learned_potential": {"lattice_angstrom": [[0.0, 5.38, 0.0], [-13.977, -2.69, 0.0], [-6.069, -1.9, 37.655]], "species": ["Ti", "Ti", "Ti", "Ti", "Ti", "Ti", "Ti", "Ti", "Ti", "Ti", "Al", "Al", "Al", "Al", "Al", "Al", "Al", "Al", "Al", "N", "N", "N", "N", "N", "N", "N", "N", "N", "Al", "Al", "Al", "Al", "Al", "Al", "Al", "Al", "Al", "N", "N", "N", "N", "N", "N", "N", "N", "N", "Al", "Al", "Al", "Al", "Al", "Al", "Al", "Al", "Al", "N", "N", "N", "N", "N", "N", "N", "N", "N", "Al", "Al", "Al", "Al", "Al", "Al", "Al", "Al", "Al", "N", "N", "N", "N", "N", "N", "N", "N", "N", "Al", "Al", "Al", "Al", "Al", "Al", "Al", "Al", "Al", "N", "N", "N", "N", "N", "N", "N", "N", "N", "Al", "Al", "Al", "Al", "Al", "Al", "Al", "Al", "Al", "N", "N", "N", "N", "N", "N", "N", "N", "N", "Al", "Al", "Al", "Al", "Al", "Al", "Al", "Al", "Al", "N", "N", "N", "N", "N", "N", "N", "N", "N", "Al", "Al", "Al", "Al", "Al", "Al", "Al", "Al", "Al", "N", "N", "N", "N", "N", "N", "N", "N", "N", "Al", "Al", "Al", "Al", "Al", "Al", "Al", "Al", "Al", "N", "N", "N", "N", "N", "N", "N", "N", "N", "Al", "Al", "Al", "Al", "Al", "Al", "Al", "Al", "Al", "Al", "Al", "Al", "Al", "Al", "Al", "Al", "Al", "Al", "Al", "Ti", "Ti", "Ti", "Ti", "Ti", "Ti", "Ti", "Ti", "Ti", "Ti", "Al", "Al", "Al", "Al", "Al", "Al", "Al", "Al", "Al", "Al", "Ti", "Ti", "Ti", "Ti", "Ti", "Ti", "Ti", "Ti", "Ti", "Ti", "Al", "Al", "Al", "Al", "Al", "Al", "Al", "Al", "Al", "Al"], "cartesian_positions_angstrom": [[-6.377, 1.386, -14.354], [-9.137, 1.384, -14.355], [-9.133, -1.353, -14.349], [-6.377, 4.028, -14.349], [-3.598, 1.379, -14.257], [-3.6, 4.05, -14.253], [-11.912, 1.377, -14.254], [-11.908, -1.328, -14.25], [-0.766, 1.373, -14.218], [-0.768, 4.061, -14.218], [-7.764, 2.671, -12.263], [-4.871, 2.713, -12.218], [-10.661, 2.711, -12.215], [-1.928, 2.724, -12.183], [-13.606, 2.724, -12.18], [-12.927, 0.035, -12.174], [-2.612, 0.036, -12.172], [-9.707, 0.022, -12.18], [-5.844, 0.026, -12.174], [-7.764, 2.685, -10.327], [-4.67, 2.689, -10.279], [-12.492, -0.002, -10.271], [-10.859, 2.688, -10.276], [-9.37, 0.0, -10.299], [-3.038, -0.002, -10.27], [-6.162, 0.001, -10.295], [-1.594, 2.687, -10.259], [-13.935, 2.686, -10.256], [-7.767, -0.891, -9.73], [-10.92, -0.903, -9.663], [-4.611, 4.477, -9.664], [-9.315, 1.795, -9.67], [-6.215, 1.797, -9.669], [-3.125, 1.783, -9.644], [-12.405, 1.782, -9.644], [-1.511, 4.469, -9.636], [-0.042, 1.779, -9.636], [-7.765, -0.893, -7.834], [-10.883, -0.898, -7.788], [-9.312, 1.793, -7.794], [-4.647, 4.482, -7.788], [-6.217, 1.794, -7.794], [-12.414, 1.788, -7.77], [-3.115, 1.789, -7.77], [-1.54, 4.478, -7.765], [-0.013, 1.788, -7.765], [-9.317, -0.003, -7.185], [-6.213, -0.003, -7.186], [-7.765, 2.697, -7.18], [-10.865, 2.688, -7.165], [-4.665, 2.689, -7.164], [-12.43, -0.004, -7.158], [-3.1, -0.003, -7.158], [-1.561, 2.686, -7.151], [-13.969, 2.685, -7.152], [-12.423, -0.003, -5.275], [-9.316, -0.002, -5.293], [-10.867, 2.689, -5.28], [-6.215, -0.002, -5.293], [-7.765, 2.693, -5.29], [-3.107, -0.003, -5.275], [-4.663, 2.689, -5.28], [0.003, -0.003, -5.271], [-1.556, 2.687, -5.271], [-0.001, 1.791, -4.668], [-10.868, -0.897, -4.674], [-12.421, 1.791, -4.67], [-7.765, -0.896, -4.676], [-9.315, 1.792, -4.676], [-4.662, 4.483, -4.674], [-6.215, 1.792, -4.677], [-1.553, 4.481, -4.668], [-3.11, 1.791, -4.67], [0.0, 1.793, -2.781], [-10.871, -0.897, -2.781], [-12.424, 1.793, -2.781], [-7.765, -0.897, -2.781], [-9.318, 1.793, -2.781], [-4.659, 4.483, -2.781], [-6.212, 1.793, -2.781], [-1.553, 4.483, -2.781], [-3.106, 1.793, -2.781], [-12.424, 0.0, -2.193], [-9.318, 0.0, -2.193], [-10.871, 2.69, -2.193], [-6.212, 0.0, -2.193], [-7.765, 2.69, -2.193], [-3.106, 0.0, -2.193], [-4.659, 2.69, -2.193], [0.0, 0.0, -2.193], [-1.553, 2.69, -2.193], [-12.424, 0.0, -0.294], [-9.318, 0.0, -0.294], [-10.871, 2.69, -0.294], [-6.212, 0.0, -0.294], [-7.765, 2.69, -0.294], [-3.106, 0.0, -0.294], [-4.659, 2.69, -0.294], [0.0, 0.0, -0.294], [-1.553, 2.69, -0.294], [0.0, 1.793, 0.294], [-10.871, -0.897, 0.294], [-12.424, 1.793, 0.294], [-7.765, -0.897, 0.294], [-9.318, 1.793, 0.294], [-4.659, 4.483, 0.294], [-6.212, 1.793, 0.294], [-1.553, 4.483, 0.294], [-3.106, 1.793, 0.294], [0.0, 1.793, 2.193], [-10.871, -0.897, 2.193], [-12.424, 1.793, 2.193], [-7.765, -0.897, 2.193], [-9.318, 1.793, 2.193], [-4.659, 4.483, 2.193], [-6.212, 1.793, 2.193], [-1.553, 4.483, 2.193], [-3.106, 1.793, 2.193], [-12.424, 0.0, 2.781], [-9.318, 0.0, 2.781], [-10.871, 2.69, 2.781], [-6.212, 0.0, 2.781], [-7.765, 2.69, 2.781], [-3.106, 0.0, 2.781], [-4.659, 2.69, 2.781], [0.0, 0.0, 2.781], [-1.553, 2.69, 2.781], [-12.424, 0.001, 4.689], [-9.319, 0.001, 4.688], [-10.872, 2.69, 4.686], [-6.212, 0.001, 4.685], [-7.766, 2.69, 4.685], [-3.105, 0.0, 4.685], [-4.658, 2.69, 4.685], [0.0, 0.0, 4.686], [-1.552, 2.691, 4.688], [-0.0, 1.792, 5.266], [-10.872, -0.898, 5.266], [-12.424, 1.796, 5.268], [-7.765, -0.897, 5.263], [-9.319, 1.796, 5.265], [-4.659, 4.484, 5.262], [-6.212, 1.795, 5.262], [-1.552, 4.485, 5.266], [-3.106, 1.793, 5.263], [-4.659, -0.893, 7.172], [-6.211, 1.797, 7.171], [-3.105, 1.793, 7.173], [-7.765, -0.896, 7.173], [-10.871, -0.9, 7.178], [0.0, 1.79, 7.178], [-9.318, 1.799, 7.177], [-1.552, 4.488, 7.178], [-12.423, 1.799, 7.182], [-12.424, 0.002, 7.741], [-9.319, 0.003, 7.738], [-1.552, 2.693, 7.739], [-6.214, 0.004, 7.74], [-4.656, 2.693, 7.741], [-7.761, 2.691, 7.748], [-3.109, 0.001, 7.749], [-0.001, 5.378, 7.761], [-10.869, 2.689, 7.76], [-12.426, 0.005, 9.644], [-9.326, 0.007, 9.643], [-1.549, 2.697, 9.644], [-6.224, 0.008, 9.65], [-4.649, 2.698, 9.651], [-7.753, 2.693, 9.667], [-3.119, 0.002, 9.668], [-0.006, 5.377, 9.692], [-10.865, 2.688, 9.691], [-3.101, 1.809, 10.26], [-10.874, -0.874, 10.262], [-0.002, 1.815, 10.262], [-7.774, -0.879, 10.259], [-6.198, 1.801, 10.276], [-4.676, -0.888, 10.278], [-9.303, 1.789, 10.295], [-1.569, 4.478, 10.298], [-12.424, 1.782, 10.306], [-8.212, 0.794, 12.829], [-2.673, 3.485, 12.833], [-11.032, 0.797, 12.841], [-13.832, 0.798, 12.844], [-5.39, 0.8, 12.836], [-5.496, 3.49, 12.837], [-8.296, 3.514, 12.86], [-2.593, 0.825, 12.864], [-11.06, -1.842, 12.901], [-13.809, -1.84, 12.903], [-6.846, 2.152, 14.922], [-9.636, 2.159, 14.926], [-4.037, -0.538, 14.925], [-1.244, 4.849, 14.931], [-12.428, 2.164, 14.936], [-6.832, -0.537, 14.939], [-4.051, 2.153, 14.942], [-9.626, -0.527, 14.97], [-1.253, 2.163, 14.975], [-12.427, -0.522, 14.99], [-2.656, 0.808, 17.06], [-5.446, 0.809, 17.058], [-8.225, 0.814, 17.062], [-11.019, 0.819, 17.065], [-13.829, 0.818, 17.065], [-2.658, 3.503, 17.059], [-5.447, 3.499, 17.058], [-8.226, 3.499, 17.063], [-11.019, -1.879, 17.066], [-13.828, -1.88, 17.066], [-4.06, 2.155, 19.16], [-6.837, 2.157, 19.178], [-9.615, 2.158, 19.164], [-12.418, 2.157, 19.15], [-1.258, 4.846, 19.149], [-4.057, -0.534, 19.161], [-6.833, -0.533, 19.176], [-9.613, -0.532, 19.16], [-12.417, -0.533, 19.145], [-1.26, 2.155, 19.145], [-2.654, 0.809, 21.254], [-5.432, 0.813, 21.304], [-8.222, 0.814, 21.301], [-11.007, 0.811, 21.242], [-13.826, 0.808, 21.205], [-2.668, 3.5, 21.244], [-5.451, 3.504, 21.302], [-8.24, 3.504, 21.302], [-11.021, -1.878, 21.253], [-13.826, -1.882, 21.221]]}, "structure_relaxed_in_r2scan": {"lattice_angstrom": [[0.0, 5.38, 0.0], [-13.977, -2.69, 0.0], [-6.067, -1.707, 37.526]], "species": ["Ti", "Ti", "Ti", "Ti", "Ti", "Ti", "Ti", "Ti", "Ti", "Ti", "Al", "Al", "Al", "Al", "Al", "Al", "Al", "Al", "Al", "N", "N", "N", "N", "N", "N", "N", "N", "N", "Al", "Al", "Al", "Al", "Al", "Al", "Al", "Al", "Al", "N", "N", "N", "N", "N", "N", "N", "N", "N", "Al", "Al", "Al", "Al", "Al", "Al", "Al", "Al", "Al", "N", "N", "N", "N", "N", "N", "N", "N", "N", "Al", "Al", "Al", "Al", "Al", "Al", "Al", "Al", "Al", "N", "N", "N", "N", "N", "N", "N", "N", "N", "Al", "Al", "Al", "Al", "Al", "Al", "Al", "Al", "Al", "N", "N", "N", "N", "N", "N", "N", "N", "N", "Al", "Al", "Al", "Al", "Al", "Al", "Al", "Al", "Al", "N", "N", "N", "N", "N", "N", "N", "N", "N", "Al", "Al", "Al", "Al", "Al", "Al", "Al", "Al", "Al", "N", "N", "N", "N", "N", "N", "N", "N", "N", "Al", "Al", "Al", "Al", "Al", "Al", "Al", "Al", "Al", "N", "N", "N", "N", "N", "N", "N", "N", "N", "Al", "Al", "Al", "Al", "Al", "Al", "Al", "Al", "Al", "N", "N", "N", "N", "N", "N", "N", "N", "N", "Al", "Al", "Al", "Al", "Al", "Al", "Al", "Al", "Al", "Al", "Al", "Al", "Al", "Al", "Al", "Al", "Al", "Al", "Al", "Ti", "Ti", "Ti", "Ti", "Ti", "Ti", "Ti", "Ti", "Ti", "Ti", "Al", "Al", "Al", "Al", "Al", "Al", "Al", "Al", "Al", "Al", "Ti", "Ti", "Ti", "Ti", "Ti", "Ti", "Ti", "Ti", "Ti", "Ti", "Al", "Al", "Al", "Al", "Al", "Al", "Al", "Al", "Al", "Al"], "cartesian_positions_angstrom": [[-6.354, 1.414, -14.297], [-9.162, 1.413, -14.295], [-9.146, -1.34, -14.298], [-6.37, 4.04, -14.302], [-3.566, 1.406, -14.209], [-3.604, 4.068, -14.205], [-11.952, 1.405, -14.205], [-11.913, -1.312, -14.202], [-0.748, 1.397, -14.173], [-0.794, 4.086, -14.17], [-7.76, 2.672, -12.216], [-4.843, 2.71, -12.184], [-10.679, 2.713, -12.183], [-1.892, 2.726, -12.148], [-13.633, 2.728, -12.147], [-12.866, 0.04, -12.136], [-2.661, 0.041, -12.137], [-9.664, 0.034, -12.139], [-5.885, 0.034, -12.138], [-7.764, 2.689, -10.292], [-4.678, 2.692, -10.259], [-12.493, 0.003, -10.242], [-10.85, 2.692, -10.258], [-9.366, 0.003, -10.262], [-3.037, 0.003, -10.244], [-6.166, 0.003, -10.26], [-1.601, 2.693, -10.236], [-13.927, 2.693, -10.236], [-7.766, -0.89, -9.718], [-10.919, -0.902, -9.662], [-4.611, 4.478, -9.664], [-9.311, 1.8, -9.668], [-6.218, 1.801, -9.668], [-3.13, 1.789, -9.648], [-12.398, 1.789, -9.647], [-1.507, 4.475, -9.64], [-0.045, 1.785, -9.639], [-7.765, -0.89, -7.806], [-10.883, -0.895, -7.769], [-9.312, 1.797, -7.774], [-4.647, 4.485, -7.77], [-6.217, 1.798, -7.774], [-12.411, 1.792, -7.754], [-3.118, 1.793, -7.755], [-1.538, 4.481, -7.749], [-0.014, 1.791, -7.749], [-9.318, 0.001, -7.185], [-6.212, 0.001, -7.186], [-7.765, 2.699, -7.179], [-10.864, 2.692, -7.166], [-4.666, 2.692, -7.166], [-12.431, -0.0, -7.162], [-3.099, -0.0, -7.163], [-1.562, 2.689, -7.156], [-13.967, 2.688, -7.156], [-12.424, -0.0, -5.27], [-9.316, 0.0, -5.285], [-10.867, 2.691, -5.273], [-6.213, 0.0, -5.285], [-7.765, 2.695, -5.282], [-3.105, -0.0, -5.27], [-4.663, 2.691, -5.273], [0.003, -0.001, -5.266], [-1.556, 2.689, -5.266], [-0.001, 1.793, -4.673], [-10.869, -0.895, -4.677], [-12.42, 1.793, -4.674], [-7.765, -0.894, -4.679], [-9.315, 1.794, -4.68], [-4.661, 4.484, -4.677], [-6.214, 1.794, -4.68], [-1.552, 4.483, -4.673], [-3.109, 1.793, -4.674], [0.0, 1.793, -2.781], [-10.871, -0.897, -2.781], [-12.424, 1.793, -2.781], [-7.765, -0.897, -2.781], [-9.318, 1.793, -2.781], [-4.659, 4.483, -2.781], [-6.212, 1.793, -2.781], [-1.553, 4.483, -2.781], [-3.106, 1.793, -2.781], [-12.424, 0.0, -2.193], [-9.318, 0.0, -2.193], [-10.871, 2.69, -2.193], [-6.212, 0.0, -2.193], [-7.765, 2.69, -2.193], [-3.106, 0.0, -2.193], [-4.659, 2.69, -2.193], [0.0, 0.0, -2.193], [-1.553, 2.69, -2.193], [-12.424, 0.0, -0.294], [-9.318, 0.0, -0.294], [-10.871, 2.69, -0.294], [-6.212, 0.0, -0.294], [-7.765, 2.69, -0.294], [-3.106, 0.0, -0.294], [-4.659, 2.69, -0.294], [0.0, 0.0, -0.294], [-1.553, 2.69, -0.294], [0.0, 1.793, 0.294], [-10.871, -0.897, 0.294], [-12.424, 1.793, 0.294], [-7.765, -0.897, 0.294], [-9.318, 1.793, 0.294], [-4.659, 4.483, 0.294], [-6.212, 1.793, 0.294], [-1.553, 4.483, 0.294], [-3.106, 1.793, 0.294], [0.0, 1.793, 2.193], [-10.871, -0.897, 2.193], [-12.424, 1.793, 2.193], [-7.765, -0.897, 2.193], [-9.318, 1.793, 2.193], [-4.659, 4.483, 2.193], [-6.212, 1.793, 2.193], [-1.553, 4.483, 2.193], [-3.106, 1.793, 2.193], [-12.424, 0.0, 2.781], [-9.318, 0.0, 2.781], [-10.871, 2.69, 2.781], [-6.212, 0.0, 2.781], [-7.765, 2.69, 2.781], [-3.106, 0.0, 2.781], [-4.659, 2.69, 2.781], [0.0, 0.0, 2.781], [-1.553, 2.69, 2.781], [-12.424, -0.03, 4.68], [-9.318, -0.03, 4.679], [-10.871, 2.657, 4.678], [-6.212, -0.031, 4.678], [-7.765, 2.658, 4.677], [-3.106, -0.032, 4.677], [-4.659, 2.659, 4.678], [0.0, -0.033, 4.678], [-1.552, 2.66, 4.679], [0.0, 1.756, 5.27], [-10.871, -0.934, 5.27], [-12.424, 1.761, 5.277], [-7.765, -0.932, 5.27], [-9.317, 1.76, 5.275], [-4.659, 4.449, 5.272], [-6.212, 1.759, 5.272], [-1.553, 4.45, 5.275], [-3.106, 1.758, 5.27], [-4.662, -0.96, 7.17], [-6.209, 1.729, 7.17], [-3.103, 1.726, 7.166], [-7.768, -0.964, 7.166], [-10.872, -0.966, 7.165], [0.001, 1.724, 7.165], [-9.316, 1.731, 7.176], [-1.555, 4.421, 7.176], [-12.424, 1.732, 7.18], [-12.424, -0.072, 7.754], [-9.322, -0.071, 7.756], [-1.549, 2.619, 7.755], [-6.218, -0.068, 7.761], [-4.652, 2.621, 7.761], [-7.758, 2.622, 7.77], [-3.112, -0.067, 7.769], [-0.003, 5.313, 7.776], [-10.868, 2.622, 7.776], [-12.423, -0.108, 9.641], [-9.331, -0.106, 9.645], [-1.54, 2.585, 9.645], [-6.232, -0.101, 9.657], [-4.638, 2.589, 9.657], [-7.746, 2.59, 9.677], [-3.124, -0.1, 9.676], [-0.007, 5.279, 9.693], [-10.863, 2.588, 9.693], [-3.087, 1.702, 10.288], [-10.877, -0.979, 10.289], [0.007, 1.712, 10.288], [-7.784, -0.988, 10.288], [-6.186, 1.686, 10.288], [-4.684, -1.004, 10.286], [-9.298, 1.669, 10.289], [-1.572, 4.36, 10.287], [-12.423, 1.663, 10.287], [-8.241, 1.05, 12.869], [-2.64, 3.737, 12.867], [-11.032, 1.036, 12.855], [-13.822, 1.033, 12.85], [-5.437, 1.066, 12.896], [-5.441, 3.755, 12.897], [-8.242, 3.773, 12.929], [-2.636, 1.082, 12.926], [-11.031, -1.597, 12.948], [-13.82, -1.599, 12.947], [-6.858, 2.409, 14.973], [-9.65, 2.404, 14.959], [-4.019, -0.284, 14.97], [-1.228, 5.091, 14.95], [-12.426, 2.399, 14.945], [-6.82, -0.281, 14.992], [-4.058, 2.408, 14.99], [-9.622, -0.283, 15.012], [-1.258, 2.405, 15.006], [-12.428, -0.287, 15.016], [-2.643, 1.038, 17.054], [-5.44, 1.044, 17.053], [-8.232, 1.047, 17.055], [-11.031, 1.047, 17.059], [-13.826, 1.045, 17.06], [-2.644, 3.734, 17.058], [-5.44, 3.733, 17.054], [-8.232, 3.73, 17.054], [-11.031, -1.655, 17.056], [-13.826, -1.657, 17.054], [-4.061, 2.377, 19.114], [-6.842, 2.38, 19.115], [-9.623, 2.379, 19.115], [-12.421, 2.377, 19.129], [-1.249, 5.066, 19.124], [-4.046, -0.311, 19.11], [-6.829, -0.309, 19.114], [-9.616, -0.312, 19.111], [-12.423, -0.318, 19.116], [-1.258, 2.372, 19.118], [-2.656, 1.025, 21.21], [-5.439, 1.029, 21.236], [-8.224, 1.03, 21.23], [-11.007, 1.023, 21.192], [-13.826, 1.018, 21.171], [-2.667, 3.714, 21.194], [-5.45, 3.72, 21.232], [-8.234, 3.72, 21.235], [-11.017, -1.664, 21.208], [-13.826, -1.667, 21.199]]}}, {"contact_face": "(001)", "contact_strains_percent": [-3.3, -4.3], "area_angstrom2": 58.5, "formula": "Al95N63Ti31", "electron_barrier_eV": 3.46, "hole_barrier_eV": 2.15, "interface_energy_J_per_m2": 1.9, "rough_electron_barrier_at_the_opposite_face_eV": 0.59, "k_mesh": [6, 4, 1], "largest_force_eV_per_angstrom": 0.103, "relaxation_settled": true, "thickest_mixed_layer_angstrom": 0.0, "contact_atoms": 63, "contact_atoms_over_3.6_angstrom_from_the_semiconductors": 48, "structure_from_the_learned_potential": {"lattice_angstrom": [[0.0, 5.38, 0.0], [-10.871, -2.69, 0.0], [2.319, -1.311, 39.731]], "species": ["Al", "Al", "Al", "Al", "Al", "Al", "Al", "Al", "Ti", "Ti", "Ti", "Ti", "Ti", "Ti", "Ti", "N", "N", "N", "N", "N", "N", "N", "Al", "Al", "Al", "Al", "Al", "Al", "Al", "N", "N", "N", "N", "N", "N", "N", "Al", "Al", "Al", "Al", "Al", "Al", "Al", "N", "N", "N", "N", "N", "N", "N", "Al", "Al", "Al", "Al", "Al", "Al", "Al", "N", "N", "N", "N", "N", "N", "N", "Al", "Al", "Al", "Al", "Al", "Al", "Al", "N", "N", "N", "N", "N", "N", "N", "Al", "Al", "Al", "Al", "Al", "Al", "Al", "N", "N", "N", "N", "N", "N", "N", "Al", "Al", "Al", "Al", "Al", "Al", "Al", "N", "N", "N", "N", "N", "N", "N", "Al", "Al", "Al", "Al", "Al", "Al", "Al", "N", "N", "N", "N", "N", "N", "N", "Al", "Al", "Al", "Al", "Al", "Al", "Al", "N", "N", "N", "N", "N", "N", "N", "Al", "Al", "Al", "Al", "Al", "Al", "Al", "Al", "Al", "Al", "Al", "Al", "Al", "Al", "Al", "Ti", "Ti", "Ti", "Ti", "Ti", "Ti", "Ti", "Ti", "Al", "Al", "Al", "Al", "Al", "Al", "Al", "Al", "Ti", "Ti", "Ti", "Ti", "Ti", "Ti", "Ti", "Ti", "Al", "Al", "Al", "Al", "Al", "Al", "Al", "Al", "Ti", "Ti", "Ti", "Ti", "Ti", "Ti", "Ti", "Ti"], "cartesian_positions_angstrom": [[-5.261, 2.225, -14.095], [-2.504, -0.465, -14.093], [-10.673, 2.241, -14.087], [-5.208, -0.497, -14.09], [-7.961, 2.241, -14.088], [-2.555, 2.194, -14.088], [-7.939, -0.506, -14.08], [-10.689, -0.505, -14.079], [-9.315, -1.792, -11.945], [-6.328, 3.584, -11.928], [-1.431, 0.894, -11.931], [-4.513, 0.885, -11.876], [-3.24, 3.574, -11.869], [-0.049, 3.56, -11.799], [-7.715, 0.868, -11.8], [-9.316, 0.008, -10.38], [-6.222, -0.002, -10.373], [-1.539, 2.69, -10.372], [-4.644, 2.682, -10.369], [-3.116, -0.009, -10.37], [-0.002, 5.374, -10.365], [-7.758, 2.685, -10.365], [-4.679, -0.904, -9.652], [-6.191, 1.794, -9.653], [-3.082, 1.786, -9.652], [-1.568, 4.485, -9.651], [-9.315, 1.802, -9.649], [-10.859, -0.908, -9.645], [-7.772, -0.909, -9.645], [-6.21, 1.792, -7.803], [-4.663, -0.898, -7.803], [-3.102, 1.791, -7.803], [-1.555, 4.482, -7.802], [-10.868, -0.897, -7.799], [-9.318, 1.792, -7.801], [-7.767, -0.897, -7.799], [-4.657, 2.688, -7.162], [-3.109, -0.002, -7.162], [-7.764, 2.688, -7.16], [-0.002, -0.001, -7.16], [-1.552, 2.689, -7.16], [-6.214, -0.001, -7.16], [-9.318, 0.0, -7.157], [-9.318, -0.0, -5.291], [-6.212, -0.0, -5.293], [-7.765, 2.689, -5.293], [-3.107, -0.002, -5.294], [-4.658, 2.688, -5.295], [-0.001, -0.001, -5.293], [-1.553, 2.689, -5.293], [-0.001, 1.793, -4.66], [-7.765, -0.897, -4.66], [-9.318, 1.793, -4.66], [-4.66, -0.898, -4.661], [-6.212, 1.793, -4.66], [-1.554, 4.483, -4.66], [-3.106, 1.792, -4.661], [0.0, 1.793, -2.781], [-7.765, -0.897, -2.781], [-9.318, 1.793, -2.781], [-4.659, -0.897, -2.781], [-6.212, 1.793, -2.781], [-1.553, 4.483, -2.781], [-3.106, 1.793, -2.781], [-9.318, 0.0, -2.193], [-6.212, 0.0, -2.193], [-7.765, 2.69, -2.193], [-3.106, 0.0, -2.193], [-4.659, 2.69, -2.193], [0.0, 0.0, -2.193], [-1.553, 2.69, -2.193], [-9.318, 0.0, -0.294], [-6.212, 0.0, -0.294], [-7.765, 2.69, -0.294], [-3.106, 0.0, -0.294], [-4.659, 2.69, -0.294], [0.0, 0.0, -0.294], [-1.553, 2.69, -0.294], [0.0, 1.793, 0.294], [-7.765, -0.897, 0.294], [-9.318, 1.793, 0.294], [-4.659, -0.897, 0.294], [-6.212, 1.793, 0.294], [-1.553, 4.483, 0.294], [-3.106, 1.793, 0.294], [0.0, 1.793, 2.193], [-7.765, -0.897, 2.193], [-9.318, 1.793, 2.193], [-4.659, -0.897, 2.193], [-6.212, 1.793, 2.193], [-1.553, 4.483, 2.193], [-3.106, 1.793, 2.193], [-9.318, 0.0, 2.781], [-6.212, 0.0, 2.781], [-7.765, 2.69, 2.781], [-3.106, 0.0, 2.781], [-4.659, 2.69, 2.781], [0.0, 0.0, 2.781], [-1.553, 2.69, 2.781], [-9.318, 0.001, 4.687], [-6.212, -0.001, 4.685], [-7.765, 2.69, 4.685], [-3.106, -0.0, 4.685], [-4.659, 2.69, 4.687], [-0.001, -0.001, 4.685], [-1.553, 2.69, 4.688], [0.0, 1.791, 5.264], [-7.765, -0.897, 5.264], [-9.318, 1.795, 5.265], [-4.658, -0.895, 5.265], [-6.212, 1.793, 5.264], [-1.553, 4.485, 5.266], [-3.106, 1.792, 5.264], [-6.213, 1.794, 7.172], [-7.763, -0.896, 7.173], [-3.106, 1.789, 7.174], [-0.0, 1.79, 7.174], [-9.319, 1.796, 7.175], [-4.658, -0.893, 7.175], [-1.552, 4.488, 7.178], [-1.553, 2.691, 7.738], [-9.318, 0.001, 7.739], [-4.658, 2.691, 7.739], [-7.764, 2.69, 7.747], [-6.212, 0.001, 7.747], [-3.106, -0.002, 7.758], [-10.869, 2.689, 7.758], [-1.555, 2.691, 9.638], [-4.657, 2.694, 9.643], [-9.324, 0.004, 9.643], [-7.76, 2.693, 9.661], [-6.218, 0.003, 9.662], [-3.109, -0.002, 9.684], [-10.868, 2.688, 9.684], [-3.108, 1.813, 10.26], [-0.003, 1.813, 10.26], [-6.207, 1.805, 10.268], [-7.773, -0.884, 10.269], [-9.309, 1.789, 10.289], [-4.669, -0.901, 10.29], [-1.553, 4.469, 10.3], [-0.197, 3.577, 12.853], [-2.932, 3.578, 12.854], [-8.327, 0.886, 12.856], [-5.67, 3.576, 12.857], [-8.399, -1.783, 12.878], [-5.599, 0.908, 12.879], [-0.224, 0.936, 12.916], [-2.906, 0.938, 12.917], [-9.72, 2.252, 14.967], [-4.274, -0.437, 14.968], [-1.562, 4.947, 14.968], [-7.006, 2.248, 14.977], [-6.987, -0.441, 14.977], [-9.706, -0.435, 15.002], [-4.286, 2.255, 15.004], [-1.56, 2.261, 15.017], [-8.354, -1.785, 17.129], [-0.2, 0.906, 17.133], [-2.92, 0.906, 17.133], [-5.638, 0.904, 17.13], [-8.353, 0.907, 17.129], [-0.2, 3.602, 17.131], [-2.921, 3.602, 17.132], [-5.639, 3.598, 17.129], [-9.711, -0.438, 19.253], [-1.561, 2.253, 19.25], [-4.281, 2.252, 19.25], [-6.998, 2.25, 19.254], [-9.713, 2.251, 19.254], [-1.56, 4.942, 19.256], [-4.279, -0.439, 19.258], [-6.995, -0.44, 19.255], [-8.353, -1.788, 21.383], [-0.2, 0.905, 21.378], [-2.92, 0.91, 21.377], [-5.638, 0.911, 21.382], [-8.353, 0.911, 21.383], [-0.2, 3.599, 21.378], [-2.919, 3.594, 21.377], [-5.638, 3.591, 21.382], [-9.682, -0.44, 23.496], [-1.513, 2.25, 23.504], [-4.242, 2.25, 23.528], [-6.996, 2.249, 23.54], [-9.749, 2.249, 23.53], [-1.607, 4.94, 23.505], [-4.308, -0.44, 23.492], [-6.996, -0.441, 23.502]]}, "structure_relaxed_in_r2scan": {"lattice_angstrom": [[0.0, 5.38, 0.0], [-10.871, -2.69, 0.0], [2.343, -1.087, 39.598]], "species": ["Al", "Al", "Al", "Al", "Al", "Al", "Al", "Al", "Ti", "Ti", "Ti", "Ti", "Ti", "Ti", "Ti", "N", "N", "N", "N", "N", "N", "N", "Al", "Al", "Al", "Al", "Al", "Al", "Al", "N", "N", "N", "N", "N", "N", "N", "Al", "Al", "Al", "Al", "Al", "Al", "Al", "N", "N", "N", "N", "N", "N", "N", "Al", "Al", "Al", "Al", "Al", "Al", "Al", "N", "N", "N", "N", "N", "N", "N", "Al", "Al", "Al", "Al", "Al", "Al", "Al", "N", "N", "N", "N", "N", "N", "N", "Al", "Al", "Al", "Al", "Al", "Al", "Al", "N", "N", "N", "N", "N", "N", "N", "Al", "Al", "Al", "Al", "Al", "Al", "Al", "N", "N", "N", "N", "N", "N", "N", "Al", "Al", "Al", "Al", "Al", "Al", "Al", "N", "N", "N", "N", "N", "N", "N", "Al", "Al", "Al", "Al", "Al", "Al", "Al", "N", "N", "N", "N", "N", "N", "N", "Al", "Al", "Al", "Al", "Al", "Al", "Al", "Al", "Al", "Al", "Al", "Al", "Al", "Al", "Al", "Ti", "Ti", "Ti", "Ti", "Ti", "Ti", "Ti", "Ti", "Al", "Al", "Al", "Al", "Al", "Al", "Al", "Al", "Ti", "Ti", "Ti", "Ti", "Ti", "Ti", "Ti", "Ti", "Al", "Al", "Al", "Al", "Al", "Al", "Al", "Al", "Ti", "Ti", "Ti", "Ti", "Ti", "Ti", "Ti", "Ti"], "cartesian_positions_angstrom": [[-5.277, 2.234, -14.041], [-2.528, -0.453, -14.043], [-10.691, 2.25, -14.057], [-5.241, -0.476, -14.033], [-7.985, 2.25, -14.057], [-2.562, 2.21, -14.031], [-7.968, -0.492, -14.038], [-10.703, -0.494, -14.037], [-9.321, -1.795, -11.889], [-6.305, 3.583, -11.869], [-1.463, 0.895, -11.873], [-4.541, 0.895, -11.827], [-3.216, 3.583, -11.822], [-0.039, 3.576, -11.783], [-7.71, 0.888, -11.786], [-9.316, -0.0, -10.289], [-6.213, -0.002, -10.289], [-1.548, 2.688, -10.289], [-4.654, 2.687, -10.292], [-3.107, -0.002, -10.292], [0.0, 5.385, -10.299], [-7.761, 2.694, -10.299], [-4.671, -0.898, -9.652], [-6.201, 1.796, -9.658], [-3.09, 1.792, -9.651], [-1.559, 4.487, -9.66], [-9.316, 1.801, -9.665], [-10.863, -0.899, -9.647], [-7.771, -0.898, -9.648], [-6.21, 1.795, -7.772], [-4.659, -0.896, -7.768], [-3.103, 1.794, -7.768], [-1.552, 4.484, -7.773], [-10.869, -0.896, -7.765], [-9.317, 1.796, -7.776], [-7.765, -0.896, -7.766], [-4.657, 2.69, -7.17], [-3.105, 0.0, -7.171], [-7.764, 2.69, -7.171], [0.001, 0.0, -7.171], [-1.551, 2.692, -7.17], [-6.212, 0.001, -7.17], [-9.317, 0.003, -7.17], [-9.317, 0.002, -5.278], [-6.211, 0.001, -5.278], [-7.764, 2.69, -5.279], [-3.105, 0.0, -5.279], [-4.658, 2.69, -5.279], [0.001, -0.0, -5.279], [-1.552, 2.691, -5.278], [0.001, 1.794, -4.674], [-7.764, -0.896, -4.674], [-9.317, 1.794, -4.672], [-4.658, -0.896, -4.673], [-6.211, 1.794, -4.673], [-1.552, 4.483, -4.673], [-3.105, 1.794, -4.674], [0.0, 1.793, -2.781], [-7.765, -0.897, -2.781], [-9.318, 1.793, -2.781], [-4.659, -0.897, -2.781], [-6.212, 1.793, -2.781], [-1.553, 4.483, -2.781], [-3.106, 1.793, -2.781], [-9.318, 0.0, -2.193], [-6.212, 0.0, -2.193], [-7.765, 2.69, -2.193], [-3.106, 0.0, -2.193], [-4.659, 2.69, -2.193], [0.0, 0.0, -2.193], [-1.553, 2.69, -2.193], [-9.318, 0.0, -0.294], [-6.212, 0.0, -0.294], [-7.765, 2.69, -0.294], [-3.106, 0.0, -0.294], [-4.659, 2.69, -0.294], [0.0, 0.0, -0.294], [-1.553, 2.69, -0.294], [0.0, 1.793, 0.294], [-7.765, -0.897, 0.294], [-9.318, 1.793, 0.294], [-4.659, -0.897, 0.294], [-6.212, 1.793, 0.294], [-1.553, 4.483, 0.294], [-3.106, 1.793, 0.294], [0.0, 1.793, 2.193], [-7.765, -0.897, 2.193], [-9.318, 1.793, 2.193], [-4.659, -0.897, 2.193], [-6.212, 1.793, 2.193], [-1.553, 4.483, 2.193], [-3.106, 1.793, 2.193], [-9.318, 0.0, 2.781], [-6.212, 0.0, 2.781], [-7.765, 2.69, 2.781], [-3.106, 0.0, 2.781], [-4.659, 2.69, 2.781], [0.0, 0.0, 2.781], [-1.553, 2.69, 2.781], [-9.319, -0.032, 4.669], [-6.212, -0.034, 4.668], [-7.766, 2.656, 4.668], [-3.106, -0.034, 4.668], [-4.66, 2.657, 4.669], [-0.002, -0.035, 4.668], [-1.554, 2.658, 4.67], [-0.001, 1.754, 5.278], [-7.766, -0.934, 5.278], [-9.319, 1.758, 5.281], [-4.659, -0.932, 5.281], [-6.213, 1.756, 5.278], [-1.554, 4.448, 5.284], [-3.107, 1.754, 5.278], [-6.213, 1.724, 7.164], [-7.768, -0.966, 7.164], [-3.107, 1.72, 7.162], [-0.003, 1.72, 7.162], [-9.319, 1.727, 7.17], [-4.662, -0.963, 7.17], [-1.555, 4.418, 7.175], [-1.555, 2.615, 7.769], [-9.323, -0.074, 7.771], [-4.657, 2.616, 7.771], [-7.762, 2.618, 7.779], [-6.219, -0.071, 7.78], [-3.111, -0.072, 7.789], [-10.87, 2.618, 7.789], [-1.556, 2.579, 9.646], [-4.65, 2.582, 9.651], [-9.333, -0.108, 9.652], [-7.753, 2.585, 9.67], [-6.23, -0.105, 9.67], [-3.116, -0.106, 9.692], [-10.868, 2.583, 9.691], [-3.102, 1.702, 10.307], [-0.01, 1.701, 10.308], [-6.197, 1.689, 10.306], [-7.786, -1.002, 10.307], [-9.304, 1.669, 10.306], [-4.68, -1.021, 10.306], [-1.557, 4.348, 10.308], [-0.206, 3.855, 12.877], [-2.905, 3.855, 12.874], [-8.362, 1.177, 12.895], [-5.623, 3.867, 12.89], [-8.354, -1.49, 12.926], [-5.633, 1.198, 12.93], [-0.204, 1.219, 12.958], [-2.913, 1.218, 12.96], [-9.728, 2.533, 15.015], [-4.256, -0.158, 15.013], [-1.556, 5.223, 15.017], [-7.014, 2.532, 15.026], [-6.971, -0.158, 15.023], [-9.696, -0.155, 15.046], [-4.292, 2.533, 15.048], [-1.559, 2.536, 15.058], [-8.351, -1.521, 17.124], [-0.199, 1.168, 17.124], [-2.918, 1.167, 17.124], [-5.635, 1.167, 17.123], [-8.351, 1.171, 17.124], [-0.198, 3.866, 17.126], [-2.918, 3.865, 17.127], [-5.635, 3.861, 17.126], [-9.709, -0.184, 19.215], [-1.558, 2.508, 19.214], [-4.277, 2.505, 19.214], [-6.999, 2.503, 19.214], [-9.716, 2.504, 19.219], [-1.559, 5.196, 19.225], [-4.272, -0.186, 19.224], [-6.988, -0.188, 19.218], [-8.354, -1.551, 21.323], [-0.2, 1.148, 21.332], [-2.917, 1.155, 21.332], [-5.636, 1.158, 21.324], [-8.352, 1.158, 21.323], [-0.198, 3.845, 21.331], [-2.916, 3.838, 21.332], [-5.636, 3.829, 21.323], [-9.653, -0.197, 23.392], [-1.465, 2.495, 23.445], [-4.205, 2.489, 23.475], [-6.989, 2.485, 23.481], [-9.775, 2.49, 23.478], [-1.651, 5.186, 23.451], [-4.34, -0.196, 23.397], [-6.998, -0.199, 23.369]]}}, {"contact_face": "(001)", "contact_strains_percent": [0.3, -6.3], "area_angstrom2": 66.8, "formula": "Al108N72Ti35", "electron_barrier_eV": 3.48, "hole_barrier_eV": 2.13, "interface_energy_J_per_m2": 1.86, "rough_electron_barrier_at_the_opposite_face_eV": 0.6, "k_mesh": [4, 4, 1], "largest_force_eV_per_angstrom": 0.107, "relaxation_settled": true, "thickest_mixed_layer_angstrom": 0.0, "contact_atoms": 71, "contact_atoms_over_3.6_angstrom_from_the_semiconductors": 54, "structure_from_the_learned_potential": {"lattice_angstrom": [[-6.212, 0.0, 0.0], [3.106, -10.759, 0.0], [-4.127, 4.339, 39.631]], "species": ["Al", "Al", "Al", "Al", "Al", "Al", "Al", "Al", "Al", "Ti", "Ti", "Ti", "Ti", "Ti", "Ti", "Ti", "Ti", "N", "N", "N", "N", "N", "N", "N", "N", "Al", "Al", "Al", "Al", "Al", "Al", "Al", "Al", "N", "N", "N", "N", "N", "N", "N", "N", "Al", "Al", "Al", "Al", "Al", "Al", "Al", "Al", "N", "N", "N", "N", "N", "N", "N", "N", "Al", "Al", "Al", "Al", "Al", "Al", "Al", "Al", "N", "N", "N", "N", "N", "N", "N", "N", "Al", "Al", "Al", "Al", "Al", "Al", "Al", "Al", "N", "N", "N", "N", "N", "N", "N", "N", "Al", "Al", "Al", "Al", "Al", "Al", "Al", "Al", "N", "N", "N", "N", "N", "N", "N", "N", "Al", "Al", "Al", "Al", "Al", "Al", "Al", "Al", "N", "N", "N", "N", "N", "N", "N", "N", "Al", "Al", "Al", "Al", "Al", "Al", "Al", "Al", "N", "N", "N", "N", "N", "N", "N", "N", "Al", "Al", "Al", "Al", "Al", "Al", "Al", "Al", "N", "N", "N", "N", "N", "N", "N", "N", "Al", "Al", "Al", "Al", "Al", "Al", "Al", "Al", "Al", "Al", "Al", "Al", "Al", "Al", "Al", "Al", "Al", "Ti", "Ti", "Ti", "Ti", "Ti", "Ti", "Ti", "Ti", "Ti", "Al", "Al", "Al", "Al", "Al", "Al", "Al", "Al", "Al", "Ti", "Ti", "Ti", "Ti", "Ti", "Ti", "Ti", "Ti", "Ti", "Al", "Al", "Al", "Al", "Al", "Al", "Al", "Al", "Al", "Ti", "Ti", "Ti", "Ti", "Ti", "Ti", "Ti", "Ti", "Ti"], "cartesian_positions_angstrom": [[-2.486, -5.537, -14.103], [-3.842, -3.144, -14.091], [-5.216, -0.739, -14.091], [-1.124, -7.927, -14.084], [0.251, -10.315, -14.079], [-1.471, -1.91, -14.082], [-3.499, -9.075, -14.075], [-0.067, -4.246, -14.074], [1.321, -6.644, -14.067], [-3.086, -7.225, -11.948], [-1.568, -9.812, -11.948], [-3.15, -1.659, -11.915], [-4.616, -4.618, -11.916], [0.055, -1.93, -11.857], [-1.59, -4.372, -11.854], [1.59, -9.913, -11.795], [0.009, -7.145, -11.791], [1.551, -8.082, -10.378], [-3.104, -5.367, -10.376], [-4.663, -2.679, -10.373], [3.1, -10.758, -10.372], [0.01, -5.394, -10.372], [-1.551, -8.065, -10.368], [-1.54, -2.698, -10.364], [-3.101, -0.004, -10.36], [-3.116, -3.569, -9.659], [-4.665, -0.884, -9.653], [-1.563, -6.27, -9.655], [-3.096, -8.962, -9.648], [1.576, -6.285, -9.647], [0.019, -3.607, -9.645], [-0.007, -8.977, -9.645], [-1.545, -0.917, -9.643], [-3.107, -3.584, -7.807], [-1.554, -6.275, -7.805], [-4.661, -0.895, -7.802], [-3.106, -8.966, -7.801], [1.556, -6.28, -7.801], [0.002, -3.591, -7.799], [-0.001, -8.967, -7.799], [-1.552, -0.9, -7.797], [-4.659, -2.689, -7.161], [-1.553, -2.694, -7.161], [-3.106, -5.377, -7.162], [-3.108, -0.002, -7.159], [3.105, -10.76, -7.158], [-1.555, -8.068, -7.16], [0.001, -5.384, -7.16], [1.552, -8.072, -7.158], [-1.554, -8.069, -5.294], [-3.106, -5.38, -5.295], [-4.659, -2.69, -5.294], [1.552, -8.07, -5.292], [-0.0, -5.382, -5.294], [-1.553, -2.692, -5.294], [-3.107, -0.001, -5.293], [-0.001, -0.0, -5.292], [-3.106, -8.966, -4.66], [1.553, -6.277, -4.66], [0.0, -3.588, -4.661], [-0.001, -8.967, -4.66], [-1.554, -6.276, -4.66], [-3.106, -3.587, -4.66], [-4.66, -0.897, -4.66], [-1.554, -0.898, -4.661], [-3.106, -8.966, -2.781], [1.553, -6.276, -2.781], [0.0, -3.586, -2.781], [0.0, -8.966, -2.781], [-1.553, -6.276, -2.781], [-3.106, -3.586, -2.781], [-4.659, -0.897, -2.781], [-1.553, -0.897, -2.781], [-1.553, -8.069, -2.193], [-3.106, -5.38, -2.193], [-4.659, -2.69, -2.193], [1.553, -8.069, -2.193], [0.0, -5.38, -2.193], [-1.553, -2.69, -2.193], [-3.106, 0.0, -2.193], [0.0, 0.0, -2.193], [-1.553, -8.069, -0.294], [-3.106, -5.38, -0.294], [-4.659, -2.69, -0.294], [1.553, -8.069, -0.294], [0.0, -5.38, -0.294], [-1.553, -2.69, -0.294], [-3.106, 0.0, -0.294], [0.0, 0.0, -0.294], [-3.106, -8.966, 0.294], [1.553, -6.276, 0.294], [0.0, -3.586, 0.294], [0.0, -8.966, 0.294], [-1.553, -6.276, 0.294], [-3.106, -3.586, 0.294], [-4.659, -0.897, 0.294], [-1.553, -0.897, 0.294], [-3.106, -8.966, 2.193], [1.553, -6.276, 2.193], [0.0, -3.586, 2.193], [0.0, -8.966, 2.193], [-1.553, -6.276, 2.193], [-3.106, -3.586, 2.193], [-4.659, -0.897, 2.193], [-1.553, -0.897, 2.193], [-1.553, -8.069, 2.781], [-3.106, -5.38, 2.781], [-4.659, -2.69, 2.781], [1.553, -8.069, 2.781], [0.0, -5.38, 2.781], [-1.553, -2.69, 2.781], [-3.106, 0.0, 2.781], [0.0, 0.0, 2.781], [-1.552, -8.069, 4.685], [-3.105, -5.379, 4.685], [-4.658, -2.689, 4.685], [1.553, -8.07, 4.688], [-0.0, -5.38, 4.688], [-1.554, -2.69, 4.686], [-3.106, 0.0, 4.685], [0.0, 0.001, 4.686], [-3.104, -8.965, 5.266], [1.555, -6.275, 5.264], [0.001, -3.585, 5.262], [-0.002, -8.966, 5.266], [-1.555, -6.277, 5.266], [-3.107, -3.587, 5.265], [-4.658, -0.896, 5.265], [-1.554, -0.896, 5.263], [0.002, -3.584, 7.17], [1.558, -6.272, 7.173], [-1.554, -0.895, 7.171], [-3.102, -8.962, 7.176], [-4.657, -0.895, 7.175], [-0.002, -8.965, 7.176], [-3.107, -3.588, 7.176], [-1.555, -6.278, 7.178], [0.001, -5.378, 7.736], [1.553, -8.067, 7.739], [-1.552, -2.689, 7.739], [3.106, -10.756, 7.742], [-4.658, -2.686, 7.748], [-3.104, 0.001, 7.75], [-3.104, -5.377, 7.758], [-1.55, -8.068, 7.76], [-0.0, -5.38, 9.636], [1.549, -8.066, 9.641], [-1.553, -2.695, 9.644], [3.098, -10.754, 9.649], [-4.664, -2.682, 9.664], [-3.104, -0.006, 9.666], [-3.106, -5.375, 9.684], [-1.549, -8.071, 9.688], [-0.013, -3.594, 10.252], [1.532, -6.282, 10.259], [-1.554, -0.907, 10.269], [-3.128, -8.971, 10.27], [-4.674, -0.892, 10.278], [0.012, -8.97, 10.289], [-3.106, -3.576, 10.29], [-1.539, -6.268, 10.297], [-1.43, -4.726, 12.844], [1.345, -9.538, 12.848], [-0.047, -7.128, 12.849], [-2.823, -2.324, 12.853], [-0.374, -1.194, 12.861], [-1.121, -10.701, 12.88], [0.988, -3.598, 12.886], [-2.513, -8.341, 12.917], [-3.878, -5.979, 12.919], [-0.579, -8.934, 14.954], [-1.955, -6.544, 14.953], [-3.328, -4.157, 14.954], [-2.301, -0.565, 14.962], [-4.709, -1.774, 14.968], [-0.916, -2.957, 14.982], [-2.99, -10.147, 14.994], [0.462, -5.35, 15.004], [1.837, -7.75, 15.01], [1.321, -9.541, 17.102], [-2.47, -8.338, 17.102], [-0.06, -7.148, 17.102], [-0.401, -1.17, 17.102], [-1.09, -10.732, 17.099], [0.984, -3.554, 17.103], [-2.816, -2.362, 17.097], [-3.848, -5.944, 17.103], [-1.438, -4.753, 17.099], [-2.989, -10.138, 19.205], [-0.574, -8.938, 19.209], [1.843, -7.744, 19.202], [-4.713, -1.769, 19.209], [-2.3, -0.571, 19.207], [-3.332, -4.157, 19.21], [-0.919, -2.961, 19.205], [-1.953, -6.545, 19.211], [0.463, -5.351, 19.202], [1.325, -9.536, 21.314], [-2.473, -8.34, 21.311], [-0.053, -7.138, 21.316], [-0.403, -1.175, 21.316], [-1.091, -10.73, 21.311], [0.978, -3.567, 21.32], [-2.816, -2.359, 21.318], [-3.853, -5.953, 21.317], [-1.434, -4.746, 21.319], [-2.963, -10.179, 23.416], [-0.599, -8.894, 23.415], [1.869, -7.789, 23.436], [-4.7, -1.79, 23.416], [-2.322, -0.532, 23.436], [-3.335, -4.152, 23.426], [-0.926, -2.951, 23.45], [-1.969, -6.517, 23.414], [0.475, -5.375, 23.452]]}, "structure_relaxed_in_r2scan": {"lattice_angstrom": [[-6.212, 0.0, 0.0], [3.106, -10.759, 0.0], [-4.321, 4.279, 39.591]], "species": ["Al", "Al", "Al", "Al", "Al", "Al", "Al", "Al", "Al", "Ti", "Ti", "Ti", "Ti", "Ti", "Ti", "Ti", "Ti", "N", "N", "N", "N", "N", "N", "N", "N", "Al", "Al", "Al", "Al", "Al", "Al", "Al", "Al", "N", "N", "N", "N", "N", "N", "N", "N", "Al", "Al", "Al", "Al", "Al", "Al", "Al", "Al", "N", "N", "N", "N", "N", "N", "N", "N", "Al", "Al", "Al", "Al", "Al", "Al", "Al", "Al", "N", "N", "N", "N", "N", "N", "N", "N", "Al", "Al", "Al", "Al", "Al", "Al", "Al", "Al", "N", "N", "N", "N", "N", "N", "N", "N", "Al", "Al", "Al", "Al", "Al", "Al", "Al", "Al", "N", "N", "N", "N", "N", "N", "N", "N", "Al", "Al", "Al", "Al", "Al", "Al", "Al", "Al", "N", "N", "N", "N", "N", "N", "N", "N", "Al", "Al", "Al", "Al", "Al", "Al", "Al", "Al", "N", "N", "N", "N", "N", "N", "N", "N", "Al", "Al", "Al", "Al", "Al", "Al", "Al", "Al", "N", "N", "N", "N", "N", "N", "N", "N", "Al", "Al", "Al", "Al", "Al", "Al", "Al", "Al", "Al", "Al", "Al", "Al", "Al", "Al", "Al", "Al", "Al", "Ti", "Ti", "Ti", "Ti", "Ti", "Ti", "Ti", "Ti", "Ti", "Al", "Al", "Al", "Al", "Al", "Al", "Al", "Al", "Al", "Ti", "Ti", "Ti", "Ti", "Ti", "Ti", "Ti", "Ti", "Ti", "Al", "Al", "Al", "Al", "Al", "Al", "Al", "Al", "Al", "Ti", "Ti", "Ti", "Ti", "Ti", "Ti", "Ti", "Ti", "Ti"], "cartesian_positions_angstrom": [[-2.46, -5.567, -14.064], [-3.836, -3.161, -14.052], [-5.218, -0.746, -14.052], [-1.096, -7.958, -14.08], [0.271, -10.332, -14.073], [-1.45, -1.936, -14.05], [-3.49, -9.09, -14.06], [-0.051, -4.306, -14.038], [1.343, -6.689, -14.05], [-3.09, -7.198, -11.892], [-1.558, -9.818, -11.897], [-3.137, -1.697, -11.862], [-4.623, -4.55, -11.853], [0.042, -1.869, -11.814], [-1.593, -4.377, -11.819], [1.574, -9.88, -11.79], [-0.02, -7.109, -11.792], [1.557, -8.07, -10.295], [-3.111, -5.376, -10.3], [-4.658, -2.688, -10.293], [3.109, -10.76, -10.295], [0.002, -5.378, -10.286], [-1.562, -8.068, -10.306], [-1.553, -2.686, -10.287], [-3.111, 0.001, -10.299], [-3.115, -3.576, -9.657], [-4.662, -0.887, -9.654], [-1.566, -6.27, -9.664], [-3.103, -8.964, -9.652], [1.559, -6.281, -9.65], [0.006, -3.593, -9.65], [-0.008, -8.964, -9.667], [-1.553, -0.899, -9.657], [-3.108, -3.586, -7.771], [-1.556, -6.276, -7.776], [-4.661, -0.896, -7.77], [-3.107, -8.966, -7.769], [1.553, -6.277, -7.768], [-0.0, -3.587, -7.767], [-0.003, -8.965, -7.779], [-1.555, -0.896, -7.772], [-4.66, -2.688, -7.169], [-1.555, -2.689, -7.172], [-3.107, -5.378, -7.17], [-3.108, 0.002, -7.173], [3.104, -10.759, -7.17], [-1.554, -8.068, -7.172], [-0.002, -5.381, -7.173], [1.55, -8.07, -7.172], [-1.554, -8.068, -5.28], [-3.106, -5.378, -5.279], [-4.659, -2.688, -5.278], [1.551, -8.069, -5.28], [-0.001, -5.379, -5.28], [-1.554, -2.688, -5.28], [-3.107, 0.002, -5.28], [-0.001, 0.001, -5.279], [-3.107, -8.966, -4.674], [1.552, -6.276, -4.674], [-0.001, -3.586, -4.674], [-0.001, -8.965, -4.673], [-1.554, -6.276, -4.673], [-3.106, -3.586, -4.673], [-4.66, -0.896, -4.673], [-1.554, -0.896, -4.673], [-3.106, -8.966, -2.781], [1.553, -6.276, -2.781], [0.0, -3.586, -2.781], [0.0, -8.966, -2.781], [-1.553, -6.276, -2.781], [-3.106, -3.586, -2.781], [-4.659, -0.897, -2.781], [-1.553, -0.897, -2.781], [-1.553, -8.069, -2.193], [-3.106, -5.38, -2.193], [-4.659, -2.69, -2.193], [1.553, -8.069, -2.193], [0.0, -5.38, -2.193], [-1.553, -2.69, -2.193], [-3.106, 0.0, -2.193], [0.0, 0.0, -2.193], [-1.553, -8.069, -0.294], [-3.106, -5.38, -0.294], [-4.659, -2.69, -0.294], [1.553, -8.069, -0.294], [0.0, -5.38, -0.294], [-1.553, -2.69, -0.294], [-3.106, 0.0, -0.294], [0.0, 0.0, -0.294], [-3.106, -8.966, 0.294], [1.553, -6.276, 0.294], [0.0, -3.586, 0.294], [0.0, -8.966, 0.294], [-1.553, -6.276, 0.294], [-3.106, -3.586, 0.294], [-4.659, -0.897, 0.294], [-1.553, -0.897, 0.294], [-3.106, -8.966, 2.193], [1.553, -6.276, 2.193], [0.0, -3.586, 2.193], [0.0, -8.966, 2.193], [-1.553, -6.276, 2.193], [-3.106, -3.586, 2.193], [-4.659, -0.897, 2.193], [-1.553, -0.897, 2.193], [-1.553, -8.069, 2.781], [-3.106, -5.38, 2.781], [-4.659, -2.69, 2.781], [1.553, -8.069, 2.781], [0.0, -5.38, 2.781], [-1.553, -2.69, 2.781], [-3.106, 0.0, 2.781], [0.0, 0.0, 2.781], [-1.527, -8.054, 4.668], [-3.079, -5.365, 4.668], [-4.632, -2.675, 4.668], [1.578, -8.056, 4.669], [0.025, -5.367, 4.669], [-1.528, -2.677, 4.669], [-3.081, 0.014, 4.668], [0.026, 0.014, 4.668], [-3.076, -8.95, 5.279], [1.583, -6.26, 5.278], [0.03, -3.571, 5.277], [0.027, -8.952, 5.282], [-1.526, -6.262, 5.284], [-3.079, -3.572, 5.283], [-4.631, -0.882, 5.281], [-1.525, -0.882, 5.278], [0.056, -3.56, 7.16], [1.61, -6.247, 7.162], [-1.5, -0.872, 7.163], [-3.051, -8.936, 7.164], [-4.607, -0.867, 7.168], [0.051, -8.941, 7.17], [-3.056, -3.56, 7.174], [-1.503, -6.251, 7.175], [0.06, -5.351, 7.769], [1.609, -8.038, 7.771], [-1.493, -2.664, 7.773], [3.158, -10.726, 7.776], [-4.607, -2.656, 7.784], [-3.047, 0.024, 7.781], [-3.052, -5.35, 7.791], [-1.497, -8.044, 7.79], [0.09, -5.339, 9.646], [1.633, -8.018, 9.648], [-1.459, -2.659, 9.654], [3.178, -10.703, 9.658], [-4.587, -2.634, 9.677], [-3.015, 0.029, 9.672], [-3.026, -5.332, 9.695], [-1.467, -8.033, 9.692], [0.081, -3.561, 10.309], [1.618, -6.243, 10.311], [-1.456, -0.872, 10.308], [-3.046, -8.92, 10.31], [-4.588, -0.835, 10.309], [0.11, -8.931, 10.308], [-3.015, -3.519, 10.308], [-1.444, -6.222, 10.306], [-1.634, -4.829, 12.872], [1.103, -9.601, 12.877], [-0.265, -7.201, 12.861], [-3.024, -2.467, 12.891], [-0.622, -1.259, 12.912], [-1.322, -10.856, 12.919], [0.754, -3.679, 12.944], [-2.717, -8.476, 12.952], [-4.091, -6.086, 12.961], [-0.81, -9.019, 15.02], [-2.175, -6.652, 15.022], [-3.534, -4.282, 15.03], [-2.534, -0.641, 15.036], [-4.913, -1.898, 15.042], [-1.147, -3.04, 15.064], [-3.2, -10.259, 15.063], [0.236, -5.445, 15.083], [1.618, -7.852, 15.081], [1.116, -9.634, 17.134], [-2.677, -8.438, 17.13], [-0.264, -7.243, 17.135], [-0.605, -1.266, 17.132], [-1.294, -10.827, 17.127], [0.778, -3.657, 17.132], [-3.018, -2.458, 17.128], [-4.056, -6.048, 17.133], [-1.641, -4.85, 17.133], [-3.174, -10.243, 19.204], [-0.782, -9.021, 19.211], [1.652, -7.851, 19.209], [-4.899, -1.868, 19.207], [-2.504, -0.647, 19.211], [-3.524, -4.252, 19.216], [-1.116, -3.041, 19.212], [-2.155, -6.637, 19.214], [0.268, -5.447, 19.211], [1.135, -9.627, 21.317], [-2.666, -8.443, 21.311], [-0.248, -7.223, 21.311], [-0.584, -1.268, 21.314], [-1.278, -10.814, 21.313], [0.792, -3.667, 21.306], [-2.996, -2.431, 21.306], [-4.047, -6.062, 21.305], [-1.62, -4.822, 21.304], [-3.121, -10.314, 23.423], [-0.816, -8.941, 23.411], [1.707, -7.91, 23.451], [-4.864, -1.914, 23.372], [-2.536, -0.578, 23.443], [-3.517, -4.249, 23.334], [-1.124, -3.013, 23.459], [-2.172, -6.583, 23.362], [0.3, -5.466, 23.462]]}}, {"contact_face": "(110)", "contact_strains_percent": [1.9, -4.3], "area_angstrom2": 66.8, "formula": "Al102N72Ti32", "electron_barrier_eV": 2.36, "hole_barrier_eV": 3.25, "interface_energy_J_per_m2": 2.25, "rough_electron_barrier_at_the_opposite_face_eV": 0.73, "k_mesh": [6, 2, 1], "largest_force_eV_per_angstrom": 0.085, "relaxation_settled": true, "thickest_mixed_layer_angstrom": 0.0, "contact_atoms": 62, "contact_atoms_over_3.6_angstrom_from_the_semiconductors": 41, "structure_from_the_learned_potential": {"lattice_angstrom": [[0.0, 5.38, 0.0], [-12.424, 0.0, 0.0], [-3.011, -1.877, 37.345]], "species": ["Ti", "Ti", "Ti", "Ti", "Ti", "Ti", "Al", "Al", "Al", "Al", "Al", "Al", "Ti", "Ti", "Ti", "Ti", "Ti", "Ti", "Ti", "Ti", "N", "N", "N", "N", "N", "N", "N", "N", "Al", "Al", "Al", "Al", "Al", "Al", "Al", "Al", "N", "N", "N", "N", "N", "N", "N", "N", "Al", "Al", "Al", "Al", "Al", "Al", "Al", "Al", "N", "N", "N", "N", "N", "N", "N", "N", "Al", "Al", "Al", "Al", "Al", "Al", "Al", "Al", "N", "N", "N", "N", "N", "N", "N", "N", "Al", "Al", "Al", "Al", "Al", "Al", "Al", "Al", "N", "N", "N", "N", "N", "N", "N", "N", "Al", "Al", "Al", "Al", "Al", "Al", "Al", "Al", "N", "N", "N", "N", "N", "N", "N", "N", "Al", "Al", "Al", "Al", "Al", "Al", "Al", "Al", "N", "N", "N", "N", "N", "N", "N", "N", "Al", "Al", "Al", "Al", "Al", "Al", "Al", "Al", "N", "N", "N", "N", "N", "N", "N", "N", "Al", "Al", "Al", "Al", "Al", "Al", "Al", "Al", "N", "N", "N", "N", "N", "N", "N", "N", "Al", "Al", "Al", "Al", "Al", "Al", "Al", "Al", "Al", "Al", "Al", "Al", "Al", "Al", "Ti", "Ti", "Ti", "Ti", "Ti", "Ti", "Al", "Al", "Al", "Al", "Al", "Al", "Ti", "Ti", "Ti", "Ti", "Ti", "Ti", "Al", "Al", "Al", "Al", "Al", "Al", "Ti", "Ti", "Ti", "Ti", "Ti", "Ti", "Al", "Al", "Al", "Al", "Al", "Al"], "cartesian_positions_angstrom": [[-0.126, 3.565, -15.278], [-4.223, 0.878, -15.242], [-8.426, 0.878, -15.13], [-4.276, 3.566, -15.012], [-8.336, 3.569, -15.006], [-0.105, 0.874, -15.0], [-6.288, 4.991, -13.92], [-10.49, 2.267, -13.886], [-6.29, 2.154, -13.886], [-10.498, 4.861, -13.859], [-2.189, 2.232, -13.86], [-2.166, 4.89, -13.849], [-0.046, 3.537, -12.244], [-4.514, 0.861, -12.202], [-7.853, 0.848, -12.078], [-9.25, 3.55, -11.917], [-3.169, 3.574, -11.82], [-6.205, 3.615, -11.768], [-1.484, 0.901, -11.75], [-10.912, 0.911, -11.741], [-7.758, 2.691, -10.382], [-9.331, 5.37, -10.375], [-4.658, 2.704, -10.372], [-6.224, 5.358, -10.368], [-3.084, 5.37, -10.366], [-10.847, 2.677, -10.354], [-12.421, 0.02, -10.349], [-1.571, 2.681, -10.353], [-6.204, 1.758, -9.693], [-10.886, 4.452, -9.661], [-9.282, 1.784, -9.647], [-7.784, 4.495, -9.648], [-1.524, 4.458, -9.647], [-4.652, 4.52, -9.645], [-3.138, 1.776, -9.644], [-12.421, 1.846, -9.626], [-6.211, 1.79, -7.826], [-10.872, 4.48, -7.804], [-9.313, 1.789, -7.798], [-4.658, 4.486, -7.798], [-7.769, 4.481, -7.798], [-1.55, 4.482, -7.797], [-3.109, 1.791, -7.796], [-12.423, 1.799, -7.785], [-7.759, 2.686, -7.166], [-4.666, 2.689, -7.167], [-6.215, 0.002, -7.165], [-9.321, 5.376, -7.159], [-12.422, 0.0, -7.158], [-3.105, 5.378, -7.156], [-10.865, 2.69, -7.155], [-1.558, 2.69, -7.152], [-9.318, -0.001, -5.292], [-10.868, 2.689, -5.289], [-6.213, 5.38, -5.296], [-7.762, 2.688, -5.296], [-3.106, 5.378, -5.29], [-4.662, 2.689, -5.297], [0.001, -0.0, -5.29], [-1.556, 2.689, -5.287], [-10.871, 4.483, -4.66], [0.0, 1.794, -4.661], [-7.765, 4.482, -4.663], [-9.315, 1.792, -4.661], [-4.661, 4.482, -4.663], [-6.212, 1.792, -4.661], [-1.553, 4.483, -4.66], [-3.109, 1.793, -4.661], [-10.871, 4.483, -2.781], [0.0, 1.793, -2.781], [-7.765, 4.483, -2.781], [-9.318, 1.793, -2.781], [-4.659, 4.483, -2.781], [-6.212, 1.793, -2.781], [-1.553, 4.483, -2.781], [-3.106, 1.793, -2.781], [-9.318, 0.0, -2.193], [-10.871, 2.69, -2.193], [-6.212, 5.38, -2.193], [-7.765, 2.69, -2.193], [-3.106, 5.38, -2.193], [-4.659, 2.69, -2.193], [0.0, 0.0, -2.193], [-1.553, 2.69, -2.193], [-9.318, 0.0, -0.294], [-10.871, 2.69, -0.294], [-6.212, 5.38, -0.294], [-7.765, 2.69, -0.294], [-3.106, 5.38, -0.294], [-4.659, 2.69, -0.294], [0.0, 0.0, -0.294], [-1.553, 2.69, -0.294], [-10.871, 4.483, 0.294], [0.0, 1.793, 0.294], [-7.765, 4.483, 0.294], [-9.318, 1.793, 0.294], [-4.659, 4.483, 0.294], [-6.212, 1.793, 0.294], [-1.553, 4.483, 0.294], [-3.106, 1.793, 0.294], [-10.871, 4.483, 2.193], [0.0, 1.793, 2.193], [-7.765, 4.483, 2.193], [-9.318, 1.793, 2.193], [-4.659, 4.483, 2.193], [-6.212, 1.793, 2.193], [-1.553, 4.483, 2.193], [-3.106, 1.793, 2.193], [-9.318, 0.0, 2.781], [-10.871, 2.69, 2.781], [-6.212, 5.38, 2.781], [-7.765, 2.69, 2.781], [-3.106, 5.38, 2.781], [-4.659, 2.69, 2.781], [0.0, 0.0, 2.781], [-1.553, 2.69, 2.781], [-9.317, 0.003, 4.687], [-10.871, 2.688, 4.694], [-6.21, 5.38, 4.691], [-7.765, 2.687, 4.694], [-3.106, 5.378, 4.697], [-4.659, 2.692, 4.689], [-0.002, -0.001, 4.691], [-1.552, 2.692, 4.689], [-10.869, 4.486, 5.252], [-0.004, 1.792, 5.259], [-7.766, 4.485, 5.251], [-9.318, 1.792, 5.265], [-4.66, 4.481, 5.266], [-6.208, 1.793, 5.259], [-1.552, 4.482, 5.266], [-3.105, 1.797, 5.252], [-3.106, 1.801, 7.162], [-7.769, 4.488, 7.162], [-10.865, 4.487, 7.163], [-0.008, 1.793, 7.178], [-6.203, 1.792, 7.179], [-1.548, 4.48, 7.196], [-4.662, 4.481, 7.195], [-9.316, 1.792, 7.196], [-10.882, 2.701, 7.718], [-7.752, 2.703, 7.719], [-3.105, 0.019, 7.722], [-6.227, 5.378, 7.734], [-12.408, 5.379, 7.733], [-9.317, 5.368, 7.739], [-1.563, 2.68, 7.745], [-4.648, 2.68, 7.745], [-3.108, 0.031, 9.636], [-7.744, 2.704, 9.636], [-10.895, 2.701, 9.637], [-6.243, 5.368, 9.671], [-12.395, 5.368, 9.668], [-9.319, 5.362, 9.687], [-4.639, 2.671, 9.694], [-1.575, 2.672, 9.695], [-9.318, 1.814, 10.112], [-4.641, 4.491, 10.152], [-1.574, 4.493, 10.151], [-6.232, 1.78, 10.244], [-12.408, 1.778, 10.249], [-10.875, 4.455, 10.359], [-7.764, 4.454, 10.368], [-3.108, 1.764, 10.436], [-9.334, 0.344, 12.46], [-1.078, 3.026, 12.473], [-5.162, 3.025, 12.477], [-5.205, 0.355, 12.505], [-1.038, 0.358, 12.508], [-9.339, 3.062, 12.512], [-3.12, 4.376, 13.626], [-7.228, 1.692, 13.651], [-11.44, 1.691, 13.66], [-7.292, 4.387, 13.699], [-11.375, 4.388, 13.699], [-3.118, 1.699, 13.72], [-5.197, 3.042, 15.143], [-9.336, 0.356, 15.142], [-1.044, 3.042, 15.145], [-5.188, 0.347, 15.148], [-1.054, 0.347, 15.15], [-9.336, 3.034, 15.15], [-3.117, 1.692, 16.566], [-11.397, 1.692, 16.552], [-7.27, 1.692, 16.547], [-3.116, 4.382, 16.539], [-11.406, 4.382, 16.562], [-7.264, 4.381, 16.555], [-1.044, 3.038, 17.96], [-9.338, 3.035, 17.961], [-5.193, 3.037, 17.951], [-1.045, 0.346, 17.96], [-9.337, 0.349, 17.961], [-5.192, 0.347, 17.952], [-3.12, 1.691, 19.342], [-11.388, 1.692, 19.396], [-7.275, 1.691, 19.386], [-3.114, 4.381, 19.388], [-11.419, 4.382, 19.373], [-7.252, 4.381, 19.343], [-1.043, 3.031, 20.79], [-9.336, 3.04, 20.776], [-5.194, 3.033, 20.77], [-1.043, 0.348, 20.784], [-9.336, 0.341, 20.784], [-5.194, 0.346, 20.768]]}, "structure_relaxed_in_r2scan": {"lattice_angstrom": [[0.0, 5.38, 0.0], [-12.424, 0.0, 0.0], [-3.003, -1.892, 37.335]], "species": ["Ti", "Ti", "Ti", "Ti", "Ti", "Ti", "Al", "Al", "Al", "Al", "Al", "Al", "Ti", "Ti", "Ti", "Ti", "Ti", "Ti", "Ti", "Ti", "N", "N", "N", "N", "N", "N", "N", "N", "Al", "Al", "Al", "Al", "Al", "Al", "Al", "Al", "N", "N", "N", "N", "N", "N", "N", "N", "Al", "Al", "Al", "Al", "Al", "Al", "Al", "Al", "N", "N", "N", "N", "N", "N", "N", "N", "Al", "Al", "Al", "Al", "Al", "Al", "Al", "Al", "N", "N", "N", "N", "N", "N", "N", "N", "Al", "Al", "Al", "Al", "Al", "Al", "Al", "Al", "N", "N", "N", "N", "N", "N", "N", "N", "Al", "Al", "Al", "Al", "Al", "Al", "Al", "Al", "N", "N", "N", "N", "N", "N", "N", "N", "Al", "Al", "Al", "Al", "Al", "Al", "Al", "Al", "N", "N", "N", "N", "N", "N", "N", "N", "Al", "Al", "Al", "Al", "Al", "Al", "Al", "Al", "N", "N", "N", "N", "N", "N", "N", "N", "Al", "Al", "Al", "Al", "Al", "Al", "Al", "Al", "N", "N", "N", "N", "N", "N", "N", "N", "Al", "Al", "Al", "Al", "Al", "Al", "Al", "Al", "Al", "Al", "Al", "Al", "Al", "Al", "Ti", "Ti", "Ti", "Ti", "Ti", "Ti", "Al", "Al", "Al", "Al", "Al", "Al", "Ti", "Ti", "Ti", "Ti", "Ti", "Ti", "Al", "Al", "Al", "Al", "Al", "Al", "Ti", "Ti", "Ti", "Ti", "Ti", "Ti", "Al", "Al", "Al", "Al", "Al", "Al"], "cartesian_positions_angstrom": [[-0.124, 3.585, -15.261], [-4.259, 0.898, -15.236], [-8.406, 0.898, -15.14], [-4.282, 3.586, -14.962], [-8.369, 3.588, -15.01], [-0.113, 0.895, -14.918], [-6.312, 5.001, -13.857], [-10.48, 2.279, -13.844], [-6.311, 2.167, -13.84], [-10.498, 4.87, -13.825], [-2.205, 2.242, -13.826], [-2.178, 4.898, -13.817], [-0.039, 3.533, -12.134], [-4.547, 0.861, -12.097], [-7.845, 0.856, -11.995], [-9.25, 3.551, -11.87], [-3.174, 3.571, -11.79], [-6.197, 3.623, -11.716], [-1.481, 0.908, -11.735], [-10.919, 0.921, -11.715], [-7.758, 2.688, -10.291], [-9.329, 5.368, -10.287], [-4.661, 2.696, -10.289], [-6.222, 5.371, -10.292], [-3.089, 5.37, -10.288], [-10.851, 2.686, -10.29], [-12.42, 0.009, -10.282], [-1.569, 2.686, -10.289], [-6.206, 1.768, -9.68], [-10.883, 4.461, -9.662], [-9.29, 1.784, -9.652], [-7.783, 4.493, -9.648], [-1.53, 4.465, -9.655], [-4.65, 4.514, -9.648], [-3.131, 1.778, -9.655], [-12.423, 1.838, -9.642], [-6.211, 1.79, -7.779], [-10.871, 4.48, -7.769], [-9.314, 1.79, -7.765], [-4.658, 4.485, -7.764], [-7.766, 4.481, -7.762], [-1.551, 4.481, -7.766], [-3.107, 1.791, -7.766], [-12.423, 1.797, -7.761], [-7.76, 2.686, -7.174], [-4.662, 2.688, -7.176], [-6.213, 0.001, -7.172], [-9.32, 5.377, -7.17], [-12.422, -0.0, -7.173], [-3.103, 5.378, -7.17], [-10.866, 2.69, -7.169], [-1.556, 2.69, -7.169], [-9.318, -0.001, -5.275], [-10.869, 2.689, -5.275], [-6.212, 5.38, -5.277], [-7.763, 2.688, -5.277], [-3.105, 5.379, -5.275], [-4.66, 2.689, -5.279], [0.001, -0.0, -5.277], [-1.554, 2.689, -5.275], [-10.871, 4.483, -4.676], [0.0, 1.793, -4.676], [-7.764, 4.482, -4.677], [-9.316, 1.792, -4.676], [-4.659, 4.482, -4.677], [-6.211, 1.792, -4.676], [-1.552, 4.483, -4.676], [-3.107, 1.793, -4.676], [-10.871, 4.483, -2.781], [0.0, 1.793, -2.781], [-7.765, 4.483, -2.781], [-9.318, 1.793, -2.781], [-4.659, 4.483, -2.781], [-6.212, 1.793, -2.781], [-1.553, 4.483, -2.781], [-3.106, 1.793, -2.781], [-9.318, 0.0, -2.193], [-10.871, 2.69, -2.193], [-6.212, 5.38, -2.193], [-7.765, 2.69, -2.193], [-3.106, 5.38, -2.193], [-4.659, 2.69, -2.193], [0.0, 0.0, -2.193], [-1.553, 2.69, -2.193], [-9.318, 0.0, -0.294], [-10.871, 2.69, -0.294], [-6.212, 5.38, -0.294], [-7.765, 2.69, -0.294], [-3.106, 5.38, -0.294], [-4.659, 2.69, -0.294], [0.0, 0.0, -0.294], [-1.553, 2.69, -0.294], [-10.871, 4.483, 0.294], [0.0, 1.793, 0.294], [-7.765, 4.483, 0.294], [-9.318, 1.793, 0.294], [-4.659, 4.483, 0.294], [-6.212, 1.793, 0.294], [-1.553, 4.483, 0.294], [-3.106, 1.793, 0.294], [-10.871, 4.483, 2.193], [0.0, 1.793, 2.193], [-7.765, 4.483, 2.193], [-9.318, 1.793, 2.193], [-4.659, 4.483, 2.193], [-6.212, 1.793, 2.193], [-1.553, 4.483, 2.193], [-3.106, 1.793, 2.193], [-9.318, 0.0, 2.781], [-10.871, 2.69, 2.781], [-6.212, 5.38, 2.781], [-7.765, 2.69, 2.781], [-3.106, 5.38, 2.781], [-4.659, 2.69, 2.781], [0.0, 0.0, 2.781], [-1.553, 2.69, 2.781], [-9.318, 0.002, 4.672], [-10.87, 2.688, 4.677], [-6.211, 5.379, 4.675], [-7.766, 2.687, 4.677], [-3.106, 5.377, 4.678], [-4.659, 2.691, 4.673], [-0.001, -0.001, 4.675], [-1.552, 2.691, 4.673], [-10.869, 4.484, 5.268], [-0.003, 1.792, 5.273], [-7.766, 4.483, 5.268], [-9.318, 1.791, 5.282], [-4.66, 4.481, 5.28], [-6.209, 1.792, 5.274], [-1.552, 4.481, 5.28], [-3.106, 1.795, 5.268], [-3.106, 1.796, 7.156], [-7.77, 4.484, 7.157], [-10.866, 4.484, 7.158], [-0.008, 1.792, 7.167], [-6.204, 1.791, 7.168], [-1.55, 4.48, 7.18], [-4.663, 4.48, 7.18], [-9.318, 1.79, 7.186], [-10.884, 2.698, 7.757], [-7.752, 2.698, 7.758], [-3.106, 0.014, 7.758], [-6.227, 5.378, 7.766], [-12.408, 5.378, 7.764], [-9.318, 5.365, 7.78], [-1.563, 2.679, 7.778], [-4.648, 2.68, 7.778], [-3.107, 0.015, 9.644], [-7.744, 2.695, 9.646], [-10.894, 2.694, 9.646], [-6.241, 5.37, 9.662], [-12.394, 5.371, 9.66], [-9.317, 5.362, 9.687], [-4.638, 2.674, 9.682], [-1.573, 2.674, 9.683], [-9.318, 1.81, 10.163], [-4.65, 4.492, 10.202], [-1.562, 4.493, 10.196], [-6.222, 1.783, 10.288], [-12.414, 1.782, 10.294], [-10.877, 4.457, 10.399], [-7.759, 4.456, 10.405], [-3.106, 1.762, 10.466], [-9.332, 0.357, 12.498], [-1.062, 3.054, 12.516], [-5.183, 3.054, 12.519], [-5.184, 0.378, 12.542], [-1.061, 0.378, 12.541], [-9.332, 3.068, 12.545], [-3.123, 4.392, 13.73], [-7.22, 1.705, 13.733], [-11.447, 1.706, 13.727], [-7.296, 4.398, 13.732], [-11.369, 4.398, 13.732], [-3.12, 1.708, 13.748], [-5.193, 3.05, 15.182], [-9.334, 0.366, 15.172], [-1.048, 3.051, 15.179], [-5.188, 0.353, 15.185], [-1.054, 0.353, 15.182], [-9.334, 3.041, 15.178], [-3.116, 1.699, 16.589], [-11.405, 1.7, 16.578], [-7.266, 1.7, 16.583], [-3.12, 4.389, 16.58], [-11.402, 4.39, 16.582], [-7.267, 4.39, 16.578], [-1.046, 3.042, 17.982], [-9.336, 3.047, 17.981], [-5.192, 3.043, 17.978], [-1.047, 0.356, 17.984], [-9.337, 0.353, 17.978], [-5.192, 0.356, 17.98], [-3.128, 1.697, 19.352], [-11.368, 1.699, 19.402], [-7.291, 1.7, 19.411], [-3.112, 4.391, 19.419], [-11.441, 4.388, 19.374], [-7.236, 4.387, 19.352], [-1.045, 3.039, 20.808], [-9.336, 3.046, 20.788], [-5.194, 3.041, 20.797], [-1.045, 0.356, 20.798], [-9.337, 0.349, 20.798], [-5.194, 0.354, 20.793]]}}], "notes_on_the_results": {"notes": ["the search could add or remove atoms at the chemical potentials given, as if from a reservoir, and the interface energy includes what that gained; had the two crystals been their only source, with pure elements left over, the same cells would give 2.12 J/m², or less if those elements reacted in turn"]}, "run_times": ["structure search with the learned potential PET-MAD, 6 runs (76 to 231 atoms): 906 to 1,653 s each on 16 vCPUs (AMD EPYC).", "r²SCAN relaxation in our DFT code, 4 runs (189 to 231 atoms): 373 to 702 s each on 16 vCPUs (AMD EPYC, Intel Xeon).", "r²SCAN single point in our DFT code (231 atoms): 1,102 s on 16 vCPUs (Intel Xeon).", "r²SCAN single point in our DFT code, 3 runs (189 to 215 atoms): 193 to 333 s each on 16 vCPUs (AMD EPYC, Intel Xeon)."]}